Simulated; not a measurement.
{"subject": "A step of wet etching: the Si–Si bond of SiH₂(SiH₃)–SiH₃, attacked in water by Cl₂, as an oxidant, with 3 further water molecules", "context": "The cluster is a free molecule that stands for one site of silicon, with no lattice to hold it. The etchant is met in HCl with an oxidant. Clusters and etchants are crossed systematically, so this needn't be a workable etch, and one step's rate isn't a film's etch rate.", "cluster_smiles": "[SiH3][SiH2:1][SiH3:2]", "etchant_smiles": "[Cl:3][Cl:4]", "numbered_atoms": "1 is the centre, 2 leaves it, and 3 or an atom like it attacks, and parts from 4. Protons on N, O, S and halogens are free to move, so the names are of the starting forms.", "total_charge": 0, "method": {"search": "A learned potential (OrbMol-v2), with a correction for the solvent that we fitted to DFT, searched at random for the complexes, intermediates and saddles, with protons passing directly or by way of the other molecules. It kept only paths on which the named etchant breaks the named bond, though a water may bind the centre too, and which leave the cluster's other bonds whole. So an attack by another of the molecules, on another bond or on a capping group may be faster. Most of that search ran on a quicker network that we taught to copy the potential, which then refined the lowest. All structures are closed shells, so no path by way of radicals, or of the solid's own electrons and holes, was searched.", "structures_and_vibrations": "B3LYP-D4 in PySCF, in a C-PCM continuum of water with SMD's radii (but at least 2 Å for metals), then converged the lowest candidates, followed each saddle downhill to both its ends by relaxations in short steps, and gave the vibrations, by differences of its forces. Its basis is def2-SVP on H to F, and def2-TZVP on heavier atoms without the main groups' f functions, with diffuse functions on N, chalcogens and halogens. Every structure, vibration and energy here is from DFT or beyond. ", "energies": "Final energies are single points by PySCF, in the def2-TZVPD basis with density fitting, in SMD's continuum of water at 25 °C, with SMD18's radii for Br and I and at least 2 Å for each metal. Elements past Kr have def2's scalar-relativistic core potentials, and there is no other relativity, no spin–orbit coupling and no counterpoise correction. The second continuum is C-PCM, with 1.2 times the van der Waals radii (1.32 Å for H, and at least 2.4 Å for metals) and no surface tensions. The values in a vacuum are on the same structures. There most ions with two or more negative charges don't bind their last electrons, which only the basis holds in. CCSD(T) is a composite estimate of its basis limit in a vacuum, with ωB97M-V's solvation energy added: Hartree–Fock in quadruple zeta, MP2's correlation extrapolated from triple and quadruple zeta (both by PySCF), and Psi4's DLPNO-CCSD(T) less its local MP2 in triple zeta, with its normal cut-offs, but for a tight one on pairs and looser ones on triples. The bases are jun-cc-pV(n+d)Z for H, B to F and Al to Cl, cc-pwCVnZ for the d block, and aug-cc-pwCVnZ less its highest diffuse shell for the heavier p block, with core potentials from Cu on. The d block's outer cores and the heavier p block's d shells are correlated, and other cores are frozen. On 14 small reactions of ours, the local approximation was 0.014 eV (0.6% of their mean size) from canonical CCSD(T) on average, and at most 0.04 eV (3%), and bound every complex a little too weakly.", "charges_and_bond_orders": "Charges, Wiberg's bond orders (both in intrinsic atomic orbitals) and frontier levels are ωB97M-V's in SMD. Atoms are numbered by their lines in that point's own structure, and angles are in degrees.", "free_energies": "A free energy adds to each method's energy the zero-point and thermal terms of a rigid rotor and harmonic oscillator, with Grimme's free-rotor entropy for soft modes, at 1 mol/L. Each state is the lowest arrangement that was found for it, with no symmetry number or entropy of conformers, so values are for one bond. Changes of conformer and of hydrogen bonds, the moves of protons away from an intermediate's centre or within the reactants' and products' complexes, and a metal's uptake of water are all taken to be fast.", "barriers_and_rates": "The barrier is the largest rise in free energy along the path, from the separate reactants, their complex, or any intermediate that is reached before that rise's top. B3LYP-D4, with estimated thermal terms, judges which minima off the path are so reached. But where such a minimum seemed deep enough to raise the barrier, and its way in lay within about 30 kJ/mol of that top, ωB97M-V at 25 °C settles it for all methods. Every method's barrier is along the path that is lowest by ωB97M-V, which needn't be its own lowest. Rates are Eyring's, with no tunnelling or recrossing. The continuum is that of pure water at 25 °C at every temperature, which is a rough stand-in for a hot or concentrated bath, and its own entropy is counted in the energy. Bringing molecules together costs a gas's entropy here, so a barrier from the separate reactants probably grows too fast with temperature, by roughly 15 kJ/mol in 100 K, and these rates give no reliable activation energy."}, "known_errors": "These calculations missed their check against measurements, in every method. On 31 measured rates of molecules in water, ωB97M-V's barriers are 13 kJ/mol (17%) off on average, which is over a hundredfold in rate. It orders 49 of 53 clearly different pairs of molecules' rates rightly, but its differences are about as far off as the measured ones are large. Against 19 etch rates of Si, Ge and their compounds, each taken as one site's barrier, it's 27 kJ/mol (30%) off, and orders only 16 of 21 clear pairs rightly, so it doesn't predict selectivities. Its 22 activation energies are 30 kJ/mol (51%) too low on average. No molecule tested an oxidation, fluoride's attack on Si, or any bond of Si or Ge but Si–O, and nothing tested HfO₂, ZrO₂, a low-k film or any III–V compound but AlN. For Si–Si and Si–H bonds, ωB97M-V's barriers are 4 kJ/mol (5%) off on average against five etch rates of silicon, in baths with no oxidant. The products' complex is the lowest oxidised form that was found, which may lie further steps beyond the last saddle. In our own tests, three new searches in place of the one, with an earlier and less thorough way of following them up, moved 102 barriers by 4 kJ/mol (6%) on average, 13 of them by over 10, and by at most 26. Converging and vibrating the structures again in a triple-zeta basis on every atom moved 21 smaller cases' barriers by 1.2 kJ/mol (1.4%) on average, and by at most 4. The forces leave out the grid's response. Adding it, on a finer grid, moved 34 structures' free energies by 0.3 kJ/mol on average (0.4% of a typical barrier), and by at most 3.", "separate_reactants": {"about": "The zero of every level is the cluster alone at 1 mol/L, and the etchant together with its waters at 1 mol/L, each in the continuum.", "cluster": {"centre": "Si2", "centre's_charge": 0.2, "centre's_neighbours": [{"atoms": "Si2–Si3", "group": "SiH₃, which leaves", "length_ang": 2.348, "bond_order": 1.01, "charge": 0.4}, {"atoms": "Si2–Si1", "group": "SiH₃", "length_ang": 2.347, "bond_order": 1.01, "charge": 0.4, "angle_from_the_leaving_atom": 111}, {"atoms": "Si2–H7", "group": "H", "length_ang": 1.489, "bond_order": 0.96, "charge": -0.11, "angle_from_the_leaving_atom": 110}, {"atoms": "Si2–H8", "group": "H", "length_ang": 1.489, "bond_order": 0.96, "charge": -0.11, "angle_from_the_leaving_atom": 110}], "highest_filled_eV": -9.796, "lowest_empty_eV": 1.121}, "etchant_with_its_waters": {"molecules": "Cl₂ + 3 H₂O", "highest_filled_eV": -10.722, "imaginary_modes_counted_as_real_per_cm": ["30i"]}}, "mechanism": "oxidation in one step", "lowest_path_found": [{"point": "the reactants' complex", "molecules": "Si₃H₈ + Cl₂ + 3 H₂O", "free_energy_at_25_C_kJ_per_mol": {"ωB97M-V": 26.0, "PBE0-D3(BJ)": 24.5, "r²SCAN-D4": 27.5, "LC-ωPBE-D3(BJ)": 24.5, "CCSD(T)": 28.2, "ωB97M-V in C-PCM": 33.1}, "energy_without_thermal_terms_by_ωB97M-V_kJ_per_mol": -24.1, "centre": "Si2", "centre's_charge": 0.2, "centre's_neighbours": [{"atoms": "Si2–Si3", "group": "SiH₃, which leaves", "length_ang": 2.348, "bond_order": 1.01, "charge": 0.4}, {"atoms": "Si2–Si1", "group": "SiH₃", "length_ang": 2.347, "bond_order": 1.01, "charge": 0.4, "angle_from_the_leaving_atom": 111}, {"atoms": "Si2–H12", "group": "H", "length_ang": 1.487, "bond_order": 0.96, "charge": -0.12, "angle_from_the_leaving_atom": 110}, {"atoms": "Si2–H13", "group": "H", "length_ang": 1.49, "bond_order": 0.96, "charge": -0.11, "angle_from_the_leaving_atom": 109}], "imaginary_modes_counted_as_real_per_cm": ["33i"]}, {"point": "saddle 1", "what": "Between the two ends of its descents, Si2–O7 forms, Si3–Cl5 forms, Si2–Si3 breaks, Cl4–Cl5 breaks, H18 moves from O6 to O8 and H19 moves from O7 to O6.", "unstable_mode_per_cm": "221i", "that_mode_mostly_changes": ["Si3–Cl5", "Cl4–Cl5", "Si2–O7", "Si2–Si3"], "free_energy_at_25_C_kJ_per_mol": {"ωB97M-V": 101.6, "PBE0-D3(BJ)": 86.0, "r²SCAN-D4": 78.8, "LC-ωPBE-D3(BJ)": 113.3, "CCSD(T)": 103.2, "ωB97M-V in C-PCM": 106.2}, "energy_without_thermal_terms_by_ωB97M-V_kJ_per_mol": 46.5, "centre": "Si2", "centre's_charge": 0.31, "centre's_neighbours": [{"atoms": "Si2–Si3", "group": "SiH₃(Cl), which leaves", "length_ang": 2.527, "bond_order": 0.75, "charge": 0.35}, {"atoms": "Si2–Si1", "group": "SiH₃", "length_ang": 2.34, "bond_order": 1.0, "charge": 0.41, "angle_from_the_leaving_atom": 103}, {"atoms": "Si2–O7", "group": "OH₂", "length_ang": 2.669, "bond_order": 0.08, "charge": -0.79, "hydrogen_bonds_accepted": 0, "angle_from_the_leaving_atom": 165}, {"atoms": "Si2–H12", "group": "H", "length_ang": 1.472, "bond_order": 0.95, "charge": -0.11, "angle_from_the_leaving_atom": 115}, {"atoms": "Si2–H13", "group": "H", "length_ang": 1.483, "bond_order": 0.92, "charge": -0.11, "angle_from_the_leaving_atom": 89}], "other_changing_bonds": [{"atoms": "Si3–Cl5", "length_ang": 2.759, "bond_order": 0.19}, {"atoms": "Cl4–Cl5", "length_ang": 2.192, "bond_order": 0.75}]}, {"point": "the products' complex", "molecules": "Si₂H₅Cl + SiH₄O + Cl⁻ + H₃O⁺ + H₂O", "free_energy_at_25_C_kJ_per_mol": {"ωB97M-V": -353.5, "PBE0-D3(BJ)": -334.7, "r²SCAN-D4": -337.7, "LC-ωPBE-D3(BJ)": -354.3, "CCSD(T)": -340.0, "ωB97M-V in C-PCM": -344.6}, "energy_without_thermal_terms_by_ωB97M-V_kJ_per_mol": -424.7, "centre": "Si2", "centre's_charge": 0.59, "centre's_neighbours": [{"atoms": "Si2–Si3", "group": "SiH₃(O), which leaves", "length_ang": 4.196, "bond_order": 0, "charge": 1.02}, {"atoms": "Si2–Si1", "group": "SiH₃", "length_ang": 2.345, "bond_order": 0.98, "charge": 0.39}, {"atoms": "Si2–Cl4", "group": "Cl", "length_ang": 2.15, "bond_order": 0.76, "charge": -0.44, "hydrogen_bonds_accepted": 0}, {"atoms": "Si2–H12", "group": "H", "length_ang": 1.476, "bond_order": 0.93, "charge": -0.13}, {"atoms": "Si2–H13", "group": "H", "length_ang": 1.475, "bond_order": 0.93, "charge": -0.14}]}], "barrier": {"at_25_C_kJ_per_mol": {"ωB97M-V": 101.6, "PBE0-D3(BJ)": 86.0, "r²SCAN-D4": 78.8, "LC-ωPBE-D3(BJ)": 113.3, "CCSD(T)": 103.2, "ωB97M-V in C-PCM": 106.2}, "range_over_the_methods_kJ_per_mol": 34.5, "that_range_as_percent_of_ωB97M-V's_barrier": 34, "by_ωB97M-V_it_runs": "from the separate reactants to saddle 1", "its_parts_by_ωB97M-V_kJ_per_mol": {"energy_in_a_vacuum": 45.3, "the_continuum": 1.2, "zero_point_energy": 5.6, "thermal_enthalpy": 1.8, "minus_T_times_entropy": 47.7}, "the_same_rise_by_the_structures'_B3LYP-D4_kJ_per_mol": 91.1}, "rates": [{"celsius": 25, "barrier_by_ωB97M-V_kJ_per_mol": 101.6, "log10_of_the_rate_per_second_with_1_mol_per_L_of_etchant": {"ωB97M-V": -5.0, "PBE0-D3(BJ)": -2.3, "r²SCAN-D4": -1.0, "LC-ωPBE-D3(BJ)": -7.1, "CCSD(T)": -5.3, "ωB97M-V in C-PCM": -5.8}, "log10_of_the_dilute_rate_constant_from_the_separate_reactants_by_ωB97M-V_L_per_mol_s": -5.0}, {"celsius": 80, "barrier_by_ωB97M-V_kJ_per_mol": 110.9, "log10_of_the_rate_per_second_with_1_mol_per_L_of_etchant": {"ωB97M-V": -3.5, "PBE0-D3(BJ)": -1.2, "r²SCAN-D4": -0.2, "LC-ωPBE-D3(BJ)": -5.3, "CCSD(T)": -3.8, "ωB97M-V in C-PCM": -4.2}}], "net_reaction": {"about": "That bond's reaction with the neutral reagent, between separate molecules in the continuum with no explicit water, each at 1 mol/L but for water, which is pure. The path's own products may differ from these, as by taking up water. Against eight measured equilibria, ωB97M-V's net reactions are 28 kJ/mol (109%) too favourable for the four in which HF replaces a borate's OH, and 6 (47%) off on average for the rest.", "smiles": "ClCl + [SiH3][SiH2][SiH3] >> [SiH3]Cl + [SiH3][SiH2]Cl", "free_energy_at_25_C_kJ_per_mol": {"ωB97M-V": -355.1, "PBE0-D3(BJ)": -337.9, "r²SCAN-D4": -347.9, "LC-ωPBE-D3(BJ)": -350.8, "CCSD(T)": -352.6, "ωB97M-V in C-PCM": -352.6}, "energy_without_thermal_terms_by_ωB97M-V_kJ_per_mol": -356.7}, "starts_in_the_search": 8261, "series": ["Si–SiH₃, with H or SiH₃ on the centre, in which what changes is the number of SiH₃ groups on the centre", "Si(SiH₃)–SiH₃, with H or OH on the centre, in which what changes is the number of OH groups on the centre", "Si(SiH₃)–SiH₃, with H or F on the centre, in which what changes is the number of F groups on the centre", "MH₂ with two M′H₃ groups, one of which leaves, in which what changes is the elements M and M′", "SiH₂(SiH₃)–SiH₃ with each etchant"], "structures_ang": {"the separate cluster": ["Si 0.111 -1.782 0.814", "Si -0.860 0.305 0.353", "Si 0.521 1.559 -1.073", "H 0.327 -2.533 -0.451", "H 1.427 -1.596 1.481", "H -0.759 -2.597 1.703", "H -2.189 0.105 -0.289", "H -1.071 1.049 1.626", "H -0.070 2.893 -1.359", "H 0.709 0.839 -2.360", "H 1.854 1.757 -0.445"], "the reactants' complex": ["Si -0.140 1.631 1.341", "Si -1.340 -0.386 1.403", "Si -0.242 -1.954 2.763", "Cl 1.498 -1.698 -1.009", "Cl 0.442 -3.464 -0.693", "O -1.326 -0.005 -2.880", "O 0.723 1.803 -2.562", "O 2.724 0.389 -1.410", "H -0.234 2.306 2.663", "H -0.678 2.551 0.304", "H 1.294 1.379 1.050", "H -1.515 -0.924 0.028", "H -2.697 -0.124 1.960", "H 1.172 -2.117 2.342", "H -0.914 -3.279 2.717", "H -0.257 -1.470 4.170", "H -1.551 -0.434 -2.038", "H -2.159 0.391 -3.180", "H -0.050 1.193 -2.650", "H 0.408 2.532 -2.007", "H 2.846 0.734 -0.511", "H 1.999 0.946 -1.801"], "saddle 1": ["Si 1.793 0.037 0.724", "Si -0.474 0.480 1.103", "Si -1.025 -0.962 3.103", "Cl -1.310 -4.096 -0.590", "Cl -1.094 -2.353 0.721", "O 0.753 1.447 -2.976", "O 0.153 2.503 -0.521", "O -0.734 -0.867 -2.808", "H 2.246 -1.067 1.610", "H 2.615 1.241 1.002", "H 1.978 -0.378 -0.688", "H -1.404 0.351 -0.031", "H -0.799 1.678 1.914", "H -0.296 -2.199 3.459", "H -2.479 -1.120 3.344", "H -0.505 0.101 4.011", "H 1.684 1.180 -3.011", "H 0.246 0.599 -2.954", "H 0.413 2.168 -1.416", "H 0.884 3.074 -0.241", "H -1.223 -1.087 -3.617", "H -1.423 -0.730 -2.138"], "the products' complex": ["Si 1.968 0.032 -1.092", "Si 2.359 1.325 0.825", "Si -1.744 2.037 0.306", "Cl 3.492 3.022 0.146", "Cl 0.695 -0.993 1.890", "O -1.690 0.395 0.605", "O -0.379 -3.042 -0.178", "O -2.252 -1.590 -0.909", "H 2.567 -1.317 -0.935", "H 2.609 0.691 -2.264", "H 0.519 -0.097 -1.370", "H 3.256 0.721 1.830", "H 1.181 1.966 1.439", "H -0.682 2.436 -0.648", "H -1.579 2.785 1.574", "H -3.078 2.285 -0.283", "H -3.103 -1.993 -0.661", "H -0.910 0.003 1.091", "H 0.077 -2.464 0.488", "H 0.270 -3.189 -0.886", "H -2.117 -0.753 -0.330", "H -1.460 -2.262 -0.636"]}, "run_times": ["search by a learned potential (OrbMol-v2) plus a model of solvation, 3 runs (11 to 22 atoms): 46 to 1,105 s each on 16 vCPUs (AMD EPYC, Intel Xeon).", "convergence of saddles, with the descents to their ends, by B3LYP-D4 in C-PCM water, in PySCF (22 atoms): 980 s on 8 vCPUs (AMD EPYC).", "relaxation of the lowest candidates by B3LYP-D4 in C-PCM water, in PySCF, 2 runs (22 atoms): 307 to 403 s each on 8 vCPUs (AMD EPYC).", "vibrations by B3LYP-D4 in C-PCM water, in PySCF, 3 runs (22 atoms): 431 to 636 s each on 16 vCPUs (AMD EPYC, Intel Xeon).", "relaxation of the lowest candidates by B3LYP-D4 in C-PCM water, in PySCF, 5 runs (2 to 11 atoms): 12 to 129 s each on 4 vCPUs (AMD EPYC).", "vibrations by B3LYP-D4 in C-PCM water, in PySCF, 5 runs (2 to 11 atoms): 7 to 152 s each on 4 vCPUs (AMD EPYC).", "search by a learned potential (OrbMol-v2) plus a model of solvation, 3 runs (2 to 8 atoms): 12 to 22 s each on 4 vCPUs (AMD EPYC).", "def2-TZVPD single points in PySCF, in four functionals in SMD water, and in ωB97M-V also in C-PCM and a vacuum, 8 runs (2 to 22 atoms): 25 to 693 s each on 4 vCPUs (AMD EPYC, Intel Xeon)."]}